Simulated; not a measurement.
{"formula": "Cu7Ag", "space_group": "Fm-3m", "property": "barrier to an atom's migration", "of": {"atom": "Cu", "mechanism": "vacancy", "path": "the easiest"}, "method": {"name": "r²SCAN in a supercell, on paths from nudged elastic bands in the learned potential PET-MAD", "program": "The DFT code, with UPET 0.3.1 and ASE 3.30 for the paths", "known_error": "For vacancies in eight pure metals in our tests, plain r²SCAN missed measured barriers by 0.12 eV on average."}, "notes": ["The barrier is the least energy, above the lowest form of one isolated vacancy, at which the hops that were found join into an endless path. The energy to make the vacancy, its binding to other defects, and zero-point motion are left out.", "The supercell has 64 atoms and repeats every 10.3 Å, with the crystal's lattice held. The vacancy is neutral, since the crystal is a metal.", "The potential's own values, the neighbours at the saddle and the size corrections come from structures that the learned potential PET-MAD relaxed and DFT didn't. The potential was trained on r²SCAN.", "Each energy has its own size correction, for the strain between the defect and its periodic copies, which the potential finds in a cell of 256 atoms.", "An element's sites are numbered in the order in which the structure lists them.", "Fixed settings of the search for hops, unless a run says otherwise: BFGS relaxes the defect's forms to 0.015 eV/Å or for 150 steps, whichever comes first. A band starts with 5 to 9 images between its ends, and has springs of 1 eV/Å² and the improved tangent. FIRE moves it to 0.3 eV/Å or for 25 steps, and then, with its top image climbing and looser limits for the others, to 0.04 eV/Å or for 80 steps. A band that passes a resting place is split there. A top image that hasn't settled is then moved on its own, by BFGS. A hop is given up if its ends relax to other places, if over 0.12 eV/Å is left on its top image, or if an atom jumps over 2.2 Å between images. In a larger cell BFGS relaxes each form and saddle to 0.01 eV/Å or for 110 steps, with a saddle kept from moving along its band. Any band still running 120 minutes into the search is stopped, and so is any relaxation at 180 minutes.", "Fixed settings of DFT's correction of a hop: it takes up to 10 quasi-Newton steps, which start from the potential's force constants and move no atom over 0.2 Å. They end once the next is predicted to change the energy by under 0.02 eV, or 0.06 after the last that is allowed, and that change is added. A saddle whose first forces reach 0.15 eV/Å (rms) is also tested by a step off it, if any step is left."], "caution": "Some of these results are doubtful; see the notes after them.", "structure": {"cell": {"a": 7.315}, "sites": [["Cu", "4a", 0, 0, 0], ["Cu", "24d", 0, 0.25, 0.25], ["Ag", "4b", 0.5, 0.5, 0.5]], "relaxed_in": "r²SCAN", "starting_structure": "an ordered model of a disordered alloy, made by putting other elements into a structure from the Materials Project or the Crystallography Open Database and relaxing it with the learned potential PET-OMat"}, "values": {"barrier_eV": 0.71, "path_crosses_the_crystal": "in all three directions", "hops_calculated_in_DFT": [{"between": "Cu2 and Cu2", "length_Å": 2.59, "direction": "along ⟨110⟩", "saddle_above_the_lowest_form_eV": 0.71}, {"between": "Cu2 and Cu1", "length_Å": 2.59, "direction": "along ⟨110⟩", "saddle_above_the_lowest_form_eV": 0.84}], "neighbours_of_the_moving_atom": {"at_the_limiting_saddle": "5 Cu at 2.33 to 2.69 Å and 1 Ag at 2.49 Å", "nearest_other_atom_there": "Cu at 2.92 Å", "nearest_Cu_there_had_they_not_moved": "2.04 to 2.76 Å", "nearest_Cu_when_it_is_on_its_lattice_site": "10 at 2.59 Å"}, "size_correction_in_the_barrier_eV": 0.02, "by_the_learned_potential_alone": {"barrier_eV": 0.69, "energies_along_the_limiting_hop_without_size_correction_eV": [0.0, 0.21, 0.54, 0.67, 0.52, 0.18, 0.0], "limiting_hop_bows_by_Å": 0.2}}, "ground_state": {"method": "r²SCAN", "program": "dft", "energy_above_hull_meV_per_atom": 71, "magnetic_order": "none"}, "notes_on_the_results": {"notes": ["As the potential relaxes it, without DFT, the vacancy is lowest at Cu2. It is 0.31 eV higher at Cu1.", "For the lowest vacancy, the limiting saddle and the other saddle, DFT's energy is that of a structure which the potential relaxed and DFT didn't, since DFT's forces on it were already small. Only hops between Cu's own sites were tried, though in an alloy a path through another element's may be lower.", "On the potential's vacancy and saddle, r²SCAN found forces of 0.02 eV/Å (rms), so small that the energy to be gained by relaxing was only estimated.", "In the supercell the potential has 0.67 eV for the saddle that limits its own easiest path, and on the same structures, with no atom moved, a second potential, PET-OMat, has 0.68 eV.", "The search follows a limited number of forms and hops, and can miss a lower path. Of 4 candidate hops, 2 were followed to a saddle.", "The remaining notes are on the crystal's structure and ground state.", "Another structure of this formula, one from OQMD in space group Pmmm, lies 20 meV per atom below the crystal."]}, "run_times": {"this_property": ["The learned potential PET-MAD, relaxations and nudged elastic bands for a vacancy's hops (63 atoms, at least 2 paths, minima and saddles relaxed again with 255 atoms): 2.6 min on 16 vCPUs (AMD EPYC).", "The learned potential PET-MAD, finite-difference Hessian to precondition DFT's steps, 3 runs (63 atoms): 44 to 52 s each on 4 vCPUs (Intel Xeon), summing to 2.5 min.", "r²SCAN single point, 3 runs (63 atoms, 4×4×4 k-mesh): 51 s to 1.8 min each on 16 vCPUs (AMD EPYC), summing to 4.1 min.", "Together these used 1.9 vCPU-hours."]}}